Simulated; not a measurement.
{"formula": "Ba2SbTeSe5", "space_group": "Cmc2_1", "property": "relaxed structure and formation energy", "method": {"name": "r²SCAN+rVV10", "program": "dft"}, "notes": ["A learned potential took the relaxation's first steps, and DFT finished it. No distortion of lower symmetry was looked for, except any that an order of spins or orbitals brings, so the crystal may be unstable against one.", "The values with spin–orbit coupling rest on a further run, with no atom moved. All the others leave it out.", "The hull is built from a list of measured and predicted phases of these elements, in the same method. Most of those were relaxed by a learned potential and then loosely by DFT, which in a few left the potential's cell as it was.", "The states at the Fermi level are averaged over about 0.1 eV.", "A label such as Ba1 counts that element's sites, in the structure's order.", "Our list of phases has no other structure of this formula, so none was compared."], "structure": {"cell": {"a": 5.017, "b": 17.904, "c": 12.528}, "sites": [["Ba", "4a", 0, 0.107, 0], ["Ba", "4a", 0, 0.134, 0.3628], ["Sb", "4a", 0, 0.4407, 0.2573], ["Te", "4a", 0, 0.2167, 0.6397], ["Se", "4a", 0, 0.031, 0.6917], ["Se", "4a", 0, 0.2913, 0.0524], ["Se", "4a", 0, 0.3186, 0.3624], ["Se", "4a", 0, 0.3571, 0.6794], ["Se", "4a", 0, 0.4819, 0.9299]], "relaxed_in": "r²SCAN+rVV10", "before_relaxation": {"source": "a calculated one from the Alexandria database", "space_group": "Cmc2_1", "cell": {"a": 5.021, "b": 18.043, "c": 13.176}, "sites": [["Ba", "4a", 0, 0.1064, 0], ["Ba", "4a", 0, 0.135, 0.3517], ["Sb", "4a", 0, 0.4418, 0.2592], ["Te", "4a", 0, 0.2139, 0.6362], ["Se", "4a", 0, 0.0279, 0.6914], ["Se", "4a", 0, 0.2925, 0.0505], ["Se", "4a", 0, 0.3193, 0.3628], ["Se", "4a", 0, 0.3553, 0.6741], ["Se", "4a", 0, 0.4795, 0.9246]]}}, "values": {"formation_energy_eV_per_atom": -1.154, "energy_above_hull_meV_per_atom": 54, "cohesive_energy_eV_per_atom": 3.74, "band_gap_eV": 0.0, "states_at_fermi_level_per_eV_per_atom": 0.11, "unenhanced_sommerfeld_coefficient_mJ_per_K2_per_mol_of_atoms": 0.26, "density_g_per_cm3": 5.42, "volume_Å3_per_atom": 31.26, "magnetic_order": "none", "formation_energy_with_spin_orbit_eV_per_atom": -1.152, "band_gap_with_spin_orbit_eV": 0.0, "states_at_fermi_level_with_spin_orbit_per_eV_per_atom": 0.11, "dimensions_of_bonding": 3, "is_polar": true, "nearest_neighbours_Å": {"Sb–Se": 2.55, "Te–Se": 2.56, "Ba–Se": 3.3}, "neighbours": {"Ba1": "9 Se (8 at 3.32 to 3.48 and 1 at 4.09 Å) and 2 Sb at 4.03 Å", "Ba2": "8 Se at 3.30 to 3.70 Å and 1 Te at 3.77 Å", "Sb": "4 Se (1 at 2.55, 1 at 2.57 and 2 at 2.69 Å) [SbSe₄, with angles of 92, 99, 109 and 138°]", "Te": "3 Se (1 at 2.56 and 2 at 2.74 Å) and 1 Ba at 3.77 Å", "Se1": "2 Sb at 2.69 Å (138° apart) and 3 Ba (1 at 3.45, 1 at 3.65 and 1 at 4.09 Å)", "Se2": "2 Te at 2.74 Å (133° apart) and 3 Ba (1 at 3.36 and 2 at 3.70 Å)", "Se3": "1 Sb at 2.55 Å and 3 Ba (1 at 3.30 and 2 at 3.32 Å)", "Se4": "1 Te at 2.56 Å and 4 Ba (2 at 3.41 and 2 at 3.43 Å)", "Se5": "1 Sb at 2.57 Å and 4 Ba (2 at 3.36 and 2 at 3.48 Å)"}, "lowest_mixture_of_other_formulas": [{"formula": "Ba3Sb2Se7", "space_group": "C2/c", "share_of_atoms": 0.667, "formation_energy_eV_per_atom": -1.381, "structure_is_from": "the Materials Project"}, {"formula": "BaTeSe3", "space_group": "Pnma", "share_of_atoms": 0.278, "formation_energy_eV_per_atom": -1.033, "structure_is_by_analogy": true}, {"formula": "Te", "share_of_atoms": 0.056}], "energy_above_that_mixture_meV_per_atom": 54}, "notes_on_the_results": {"notes": ["Through its 9 Se, Ba1 shares faces with 4 Ba and 2 Sb, edges with 2 Ba and 2 Te, and corners with 6 Ba and 2 Sb. Through its 8 Se, Ba2 shares faces with 4 Ba, edges with 2 Ba, 2 Sb and 1 Te, and corners with 4 Ba, 1 Sb and 4 Te. Through its 4 Se, Sb shares faces with 2 Ba, edges with 2 Ba, and corners with 3 Ba and 2 Sb (Sb–Se–Sb 138°). Through its 3 Se, Te shares edges with 3 Ba, and corners with 4 Ba and 2 Te (Te–Se–Te 133°).", "The formation energy is relative to bcc Ba, rhombohedral Sb, trigonal Te and trigonal Se.", "No moments survive from a start with parallel spins. The first, coarse run had moments, which died in the relaxation.", "Its electrons could fill whole bands, but these overlap the next by at least 1.86 eV."], "on_the_method": {"known_error": "On compounds with a large volume per atom in our tests, it missed measured formation enthalpies by 0.06 eV per atom and volumes by 1.7% on average. Its competing phases and elements may have used any of our builds. Put on one zero, their energies agreed within 0.13 meV per atom in nine of ten, but about one magnetic run in fifty ended in another state."}}, "run_times": {"relaxation_and_ground_state": ["The learned potential PET-MAD, first guess at the structure, which DFT may not use (18 atoms): 11 s on 4 vCPUs (AMD EPYC).", "r²SCAN+rVV10 single point (18 atoms, 20 k-points, spin-polarised): 61 s on 4 vCPUs (AMD EPYC).", "r²SCAN+rVV10 single point, 3 runs (18 atoms): from 15 s (81 k-points, light settings) to 35 s (81 k-points, spin-polarised, light settings) on 16 vCPUs, summing to 79 s.", "r²SCAN+rVV10 relaxation, 2 runs (18 atoms, 80 k-points, spin-polarised, 9 steps): 1.7 to 1.9 min each on 16 vCPUs (AMD EPYC).", "r²SCAN+rVV10 single point with band energies (18 atoms, 96 k-points, bands at 99 k-points): 55 s on 16 vCPUs (AMD EPYC).", "r²SCAN+rVV10 single point with density of states (18 atoms, 48 k-points, 384-point k-mesh for the density of states): 29 s on 16 vCPUs (AMD EPYC).", "r²SCAN+rVV10+SOC single point with density of states (18 atoms, 48 k-points, 384-point k-mesh for the density of states): 2.0 min on 16 vCPUs (AMD EPYC).", "Together these used 2.3 vCPU-hours."]}}